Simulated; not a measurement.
{"formula": "ZnMoTeO6", "space_group": "P2_12_12", "property": "point defect", "of": {"defect": "Al on Zn's site"}, "method": {"name": "HSE06 supercell at one k-point, with the atoms held where r²SCAN+rVV10 left them after a search in PBEsol, and corrected for its size", "program": "VASP 6.6.1, with our DFT code for the band gap and the permittivities, and pydefect 0.10.1 for the correction", "known_error": "Twenty donors' levels were 0.13 eV from measured ones on average, but the eight deeper than 0.1 eV were 0.3 off and the worst 1.2."}, "notes": ["Charges from +1 to −1 were calculated, in a supercell of 72 atoms whose images lie 10.3 Å apart. There, at one mean-value k-point, away from Γ, VASP relaxed ten defect structures with PBEsol, and then, with r²SCAN+rVV10, the best at each charge that the defect held. A relaxation stops, often at its first step in the second functional, once it is predicted to gain under 4 meV more in the first or 8 meV in the second, and that gain is counted. One that runs out of steps may have up to 50 meV left. The size correction (after Kumagai and Oba) uses a static permittivity of 7 to 23 by axis.", "Only the nearest neighbours are listed, so longer bonds may be left out.", "In such a compound of Mo, HSE06's gap may be too wide as well as too narrow, and the levels' depths err with it.", "The remaining notes are on the crystal's structure and ground state.", "In a wide-gap oxide of Ti, V, Nb, Ta, Mo or W, the gap in r²SCAN+rVV10 is typically 0 to 15% below the measured edge of absorption, by our tests."], "caution": "Some of these results are doubtful; see the notes after them.", "values": {"host_band_gap_eV": 4.13, "stable_charges": [1, 0], "further_charges_may_be_stable": true, "transition_levels": [{"charges": "+1/0", "above_valence_band_eV": null, "below_conduction_band_eV": null}]}, "structure": {"cell": {"a": 5.019, "b": 5.241, "c": 8.812}, "sites": [["Zn", "2a", 0, 0, 0.0237], ["Mo", "2b", 0, 0.5, 0.6892], ["Te", "2b", 0, 0.5, 0.2478], ["O", "4c", 0.1523, 0.2845, 0.5721], ["O", "4c", 0.2238, 0.6745, 0.1072], ["O", "4c", 0.2367, 0.1772, 0.2068]], "relaxed_in": "r²SCAN+rVV10", "starting_structure": "a measured one from the Crystallography Open Database"}, "ground_state": {"method": "r²SCAN+rVV10", "program": "our DFT code", "energy_above_hull_meV_per_atom": 13, "magnetic_order": "none"}, "notes_on_the_results": {"notes": ["VASP then ran HSE06 on two of the defect's structures and on the perfect cell, with the atoms held. Those are the states that were stable in r²SCAN or might become so, and the hybrid hasn't tested any other charge. The valence-band top is the perfect cell's highest level, moved by r²SCAN's step from its k-point to the true top, and the gap of 4.1 eV is HSE06's by our DFT code. These values leave out spin–orbit coupling, which narrows the ground state's gap by 0.03 eV.", "As the Fermi level rises through the gap, the defect's charge goes from +1 to 0. (+1/0) isn't settled: at a charge of 0, the study in r²SCAN, with self-interaction taken out, traps its electron, and the hybrid binds it less than that study does, and by under 0.6 eV if at all, on a structure from that study. It isn't known whether the defect can turn negative.", "Counting from the valence-band top, the study from r²SCAN+rVV10's energies, in the same gap, has (+1/0) at 3.20 eV. That study's energy at a charge of 0 isn't plain r²SCAN's, whose self-interaction tends to spread a carrier. The trapped electron's energy is taken from its orbital, as calculated in the same structure without that carrier.", "At a charge of +1, it has 6 O at 1.90 to 2.00 Å, where Zn had 6 O at 2.02 to 2.21 Å.", "With self-interaction taken out, the study in r²SCAN traps an electron 0.93 eV from the conduction-band bottom, at a charge of 0. Methods can differ by half an eV or more on such a carrier, even on one structure.", "At a charge of −1 the extra electrons spread widely from each of the search's usual starting structures that settled in PBEsol, whose conduction band lies too low. So four distorted starting structures were relaxed again at a k-point where that band lies 0.15 eV higher. None gave a settled structure with those electrons localised in the gap. A DX centre isn't ruled out.", "These further numbers aren't settled. A state at a charge of 0 isn't counted, since a carrier is bound less than in r²SCAN with its self-interaction taken out. If it is counted, then by HSE06's own states, at +1 and 0, (+1/0) lies 0.51 eV below the conduction-band bottom.", "No starting structure put a second electron into the first one's distortion, so a state with two may lie lower than any here, which would deepen its level or add one."]}, "run_times": {"this_property": ["Our DFT code, r²SCAN single point, 2 runs (18 atoms): 11 s (48 k-points) and 30 s (150 k-points) on 4 vCPUs (Intel Xeon 6975P-C).", "Our DFT code, r²SCAN single point with band energies (18 atoms, 48 k-points, bands at 71 k-points): 10 s on 16 vCPUs (AMD EPYC).", "Our DFT code, r²SCAN single point with band energies, 3 runs (18 atoms): from 12 s (48 k-points, bands at 17 k-points) to 40 s (48 k-points, bands at 46 k-points) on 4 vCPUs (Intel Xeon), summing to 71 s.", "Our DFT code, HSE06 single point with band energies (18 atoms, 24 k-points, bands at 7 k-points): 1.7 min on 16 vCPUs (AMD EPYC).", "Our DFT code, r²SCAN DFPT Γ-point phonons, permittivity and Born charges with their ground state (18 atoms, 48 k-points, further k-points of its own for the field's response): 4.5 min on 4 vCPUs (Intel Xeon Platinum 8488C).", "pydefect, finite-size charge corrections, 17 runs: 2 to 3 s each on 4 vCPUs, summing to 35 s.", "Its runs, timed or not, include those on the perfect crystal, and the semilocal search for the defect's structures."]}}